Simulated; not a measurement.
{"formula": "Zn2MnS3", "space_group": "Cc", "property": "spontaneous polarisation and its reversal", "method": {"name": "r²SCAN, by the Berry phase along a path from a relaxed non-polar structure, at 0 K", "program": "The DFT code, with our own scripts for that structure, the path, the branch and the barrier", "known_error": "The error of these figures isn't known, since our tests against measurement counted no such run."}, "notes": ["Of six far references that were found, DFT was given only the two that a learned potential, PET-OMat, chose after relaxing each itself. No value here is the potential's.", "References were sought only in the cell of the crystal's magnetic order. An antipolar order that needs a larger cell wasn't tried, and could lie far lower, even below the crystal.", "The search can miss a real ferroelectric, as in our tests it did NaNO₂, which reverses by turning its groups.", "The remaining notes are on the crystal's structure and ground state.", "r²SCAN can choose the wrong magnetic order, or give one to a crystal that really has none."], "caution": "Some of these results are doubtful; see the notes after them.", "values": {"spontaneous_polarisation_μC_per_cm2": null, "switching_barrier_upper_bound_meV_per_atom": null, "polar_well_depth_upper_bound_meV_per_atom": null, "ideal_switching_field_upper_bound_MV_per_cm": null}, "structure": {"cell": {"a": 6.68, "b": 11.579, "c": 6.645, "beta": 109.29}, "sites": [["Zn", "4a", 0.0001, 0.0836, -0.0002], ["Zn", "4a", 0, 0.2475, 0.5], ["Mn", "4a", 0.501, 0.083, 0.4997], ["S", "4a", 0.1185, 0.0822, 0.3723], ["S", "4a", 0.1286, 0.2463, 0.8732], ["S", "4a", 0.1298, 0.412, 0.3804]], "relaxed_in": "r²SCAN", "starting_structure": "a calculated one from the Alexandria database"}, "ground_state": {"method": "r²SCAN", "program": "dft", "energy_above_hull_meV_per_atom": 13, "magnetic_order": "antiferromagnetic"}, "notes_on_the_results": {"notes": ["This run failed a check, so its figures are only in these notes, as calculated, and aren't given as values. The route that was found is so long and so high that it says little of the crystal's own polarisation.", "The polarisation came out as 76.8 μC/cm², along [1 0 1]. The polarisation is the change from the reference, a non-polar structure halfway to the reversed crystal, on the one branch that the Berry phase follows over 19 points of a path from there to the crystal, which are interpolated and not relaxed. It is the charge that this route carries, and one that moves other atoms, or turns whole molecules, can give another size or the opposite sign.", "Relaxed with its symmetry held, the reference has space group C2/c, and came out 110 meV per atom above the crystal.", "With its own axes and origin, it has a = 12.014 Å, b = 6.916 Å, c = 7.072 Å and beta = 123.35°, with Zn at 8f (0.1503, 0.0832, 0.1792), Mn at 4e (0, 0.5733, 0.25), S at 4e (0, 0.9392, 0.25) and S at 8f (0.1599, 0.4128, 0.1924).", "From the reference to the crystal, the crystal's sites move along the polarisation by Zn1 +0.96, Zn2 +0.96, Mn +0.96, S1 −0.14, S2 −0.15 and S3 +0.30 Å, measured from the mean of the S atoms. The largest shift in any direction is 2.14 Å, of Zn.", "Barrier to reversal: at most 424 meV per atom, at 39% of the way from the crystal to the reference. The points between the two are interpolated and not relaxed, so the hump may be far smaller or absent on a better path, and another route could be easier. Without the hump, the barrier would be the reference's own height.", "Ideal switching field: at most 202 MV/cm, from the path's steepest slope of the energy against the polarisation, with the whole crystal turning over at once. Real crystals switch at far lower fields, by moving the walls between domains, if they don't break down first.", "The path has a gap at every point that was calculated, and the reference's is 2.18 eV.", "Another reference, in space group Immm, lies 220 meV per atom above the crystal. It gives no polarisation, since it came out with no gap, or one under 0.15 eV, which in a magnet may be a failing of the calculation.", "The search found only far references, which take a large shear, or a shift of over 1.2 Å for some atom or 0.56 Å as a root mean square. A real crystal may well not switch by so long a route.", "A path with a barrier of over 300 meV per atom doesn't show that a field could reverse the crystal.", "The remaining notes are on the crystal's structure and ground state.", "Without a U, the gap in r²SCAN of a compound with moments on an open d shell can be several times too narrow."]}, "run_times": {"this_property": ["The learned potential PET-OMat, screening of polarisation-switching paths (24 atoms, 6 paths): 38 s on 4 vCPUs (AMD EPYC).", "r²SCAN relaxation, 5 runs (24 atoms, spin-polarised): from 9 s (24 k-points, 2 steps) to 53 s (100 k-points, 4 steps) on 16 vCPUs, summing to 2.9 min.", "r²SCAN single point (24 atoms, 96 k-points, spin-polarised): 17 s on 16 vCPUs (AMD EPYC).", "r²SCAN single point with band energies, 3 runs (24 atoms, 96 k-points, spin-polarised): from 30 s (bands at 15 k-points) to 36 s (bands at 22 k-points) on 16 vCPUs, summing to 98 s.", "r²SCAN single point with Berry-phase polarisation, 21 runs (24 atoms, 48 k-points, spin-polarised): 18 s to 1.9 min each on 16 vCPUs, summing to 12 min.", "Together these used 4.6 vCPU-hours."]}}